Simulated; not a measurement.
{"formula": "CsHICl", "space_group": "Pm", "property": "electric field gradients and quadrupole couplings", "method": {"name": "r²SCAN+rVV10", "program": "dft", "known_error": "In our tests on 74 crystals, 83 quadrupole couplings of various elements lay typically 10% from the measured ones, and within 25% four times in five, though small ones can be far off."}, "notes": ["The gradients are for atoms at rest. Vzz is the tensor's principal value of largest size. A coupling is the size of eQVzz/h, for the isotope's tabulated quadrupole moment Q (Stone, IAEA, INDC(NDS)-0833, 2021).", "Spin–orbit coupling is left out, which can move the gradients at and beside I. In our tests it moved some heavy elements' by next to nothing, and Bi's in Bi₂Se₃ by over half.", "Our tests had no ²H.", "The remaining notes are on the crystal's structure and ground state.", "The gap of a halide in r²SCAN+rVV10 is typically 25 to 35% too narrow, by our tests.", "With spin–orbit coupling a gap in r²SCAN+rVV10 is usually too narrow, so it needn't be nearer the real one than the gap without."], "structure": {"cell": {"a": 5.959, "b": 4.872, "c": 5.432, "beta": 99.8}, "sites": [["Cs", "1a", 0, 0, 0], ["H", "1b", 0.227, 0.5, 0.6617], ["I", "1b", 0.5014, 0.5, 0.9782], ["Cl", "1b", 0.0204, 0.5, 0.4965]], "relaxed_in": "r²SCAN+rVV10", "starting_structure": "a calculated one from the Alexandria database"}, "values": {"sites": {"Cs": {"Vzz_1e21_V_per_m2": 4.26, "asymmetry": 0.52, "isotope": "133Cs", "quadrupole_coupling_size_MHz": 0.354, "highest_NQR_line_MHz": 0.074}, "H": {"Vzz_1e21_V_per_m2": 1.12, "asymmetry": 0.02, "isotope": "2H", "quadrupole_coupling_size_MHz": 0.077, "highest_NQR_line_MHz": 0.058}, "I": {"Vzz_1e21_V_per_m2": 19.6, "asymmetry": 0.04, "isotope": "127I", "quadrupole_coupling_size_MHz": 327, "highest_NQR_line_MHz": 98.0}, "Cl": {"Vzz_1e21_V_per_m2": 21.2, "asymmetry": 0.08, "Vzz_axis": "towards a neighbouring H", "isotope": "35Cl", "quadrupole_coupling_size_MHz": 41.9, "highest_NQR_line_MHz": 21.0}}}, "ground_state": {"method": "r²SCAN+rVV10", "program": "dft", "energy_above_hull_meV_per_atom": 49, "magnetic_order": "none"}, "notes_on_the_results": {"notes": ["By Löwdin's projections, Cl's p orbital along the axis of Vzz holds 1.49 electrons, and the two across it 1.91 each on average. These counts move charge from anions to cations, so they compare only between sites with like neighbours, and to about 0.03 electron. In our tests such counts followed large changes of a gradient, but not always those of about 10%."]}, "run_times": {"this_property": ["r²SCAN+rVV10 single point with electric field gradients (4 atoms, 240 k-points): 27 s on 4 vCPUs (Intel Xeon).", "r²SCAN+rVV10 single point (4 atoms, 240 k-points): 29 s on 4 vCPUs (Intel Xeon).", "Together these used 3.7 vCPU-minutes."]}}